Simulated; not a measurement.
{"material": "AuAl₂ on ZnTe(110)", "family": "semiconductors under one contact", "design": {"semiconductor": "ZnTe", "face": "(110)", "contact": "AuAl2"}, "name": "AuAl₂ on ZnTe(110)", "semiconductor": "ZnTe", "semiconductor_face": "(110)", "contact": "AuAl2", "contact_structure": "fluorite type", "contact_space_group": "Fm-3m", "spin": "none, so any magnetic order is left out", "terminating_element": null, "segregated_element": null, "method": "Periodic cells of alternating semiconductor and contact, each with two interfaces and its own orientation of the contact, which takes the strain. The learned potential PET-MAD chose each cell's endings and arrangement. Our DFT code then relaxed all but the semiconductor's middle in r²SCAN (PAW, 480 eV). A barrier joins r²SCAN's Fermi level to the bulk's HSE06 band edges through the electrostatic potential in that middle, with spin–orbit coupling in the valence edge. It and the interface energy are means of the cell's two interfaces. The interface energy is against the bulk semiconductor and the strained contact, whose strain energy is the learned potential's, at the chemical potentials given, which are in the middle of any range that is left free, and against the pure element for any added atoms. That with no reservoir has each cell at the potentials that favour it least, of those that the two crystals allow. A relaxation has settled once its forces are under 0.12 eV/Å and the next step promises under 0.03 eV, or once they are under 0.35 eV/Å and two steps have gained under 0.03 eV.", "check_against_measurements": {"summary": "The calculated electron barriers were compared with 84 published values, for cleanly laid metals and a few silicides on 16 semiconductors, and their difference between two semiconductors under one contact was 0.42 eV off (root mean square), or 0.38 eV without two partly finished cases. Diamond, SiC, GaN and ZnO were then set aside, as their barriers had been 0.6 to 1.2 eV off in separate checks of changing the contact, and on the other eleven it was 0.30 eV off, against 0.58 eV for predicting none, with barriers that were 0.16 eV too low on average, and nearly 0.4 eV on ZnS, ZnTe and CdTe. The difference between two contacts on one III–V crystal was worse than predicting none, and so was that between two nitrides or other such compounds on Si or Ge. On Ge, counting a later comparison, six of the seven contacts that were calculated under 0.35 eV measure 0.49 to 0.60. The ordered alloys, InAs, GaSb, AlSb, AlP, BP, BAs, BeTe, CdSe, the polar faces of CdS, compound contacts on any of these but Si and Ge, hole barriers, interface energies and the effect of changing the face are unchecked.", "properties": {"electron barrier": {"bar": "missed, with an error in a change of 0.42 eV, against a bar of 0.40 and 1.50 for predicting no change, once two partly finished cases are counted", "least_change_taken_as_resolved": "0.45 eV"}}, "failed": {"a barrier's change between two contacts on one III–V crystal": "an error in a change of 0.22 eV, against a bar of 0.40 and 0.17 for predicting no change", "a barrier's change between two nitrides or other such compounds on Si or Ge": "an error in a change of 0.36 eV, against a bar of 0.40 and 0.26 for predicting no change"}}, "notes": ["every interface is clean and at 0 K; the search lets the outer 3 to 4 Å of each crystal mix, which for a reactive metal can take up most or all of the contact, as that may be only 11 Å thick", "the search is short and can miss the lowest arrangement, and the barriers have no image lowering or band bending", "the k-mesh is shifted to leave out the zone's centre, so states at a band's very edge aren't sampled; a negative barrier means that the Fermi level lies in the band, and its size is rough", "VASP supplied the band edges' small steps from the k-mesh to the true extrema, and the spin–orbit shift"], "electron_barrier_eV": 0.77, "hole_barrier_eV": 1.19, "hse06_band_gap_eV": 1.96, "interface_energy_J_per_m2": 0.83, "interface_energy_with_no_reservoir_J_per_m2": 1.0, "values_are": "means over the cells", "cells_without_a_result": 0, "barrier_standard_error_eV": 0.1, "barrier_standard_error_is": "from these cells' scatter", "chemical_potentials_against_the_elements_eV": {"Zn": -0.57, "Te": -0.57, "Au": -0.73, "Al": -0.36}, "cells": [{"contact_face": "(110)", "contact_strains_percent": [1.7, 1.7], "area_angstrom2": 52.9, "formula": "Al29Au14Te24Zn23", "electron_barrier_eV": 0.67, "hole_barrier_eV": 1.29, "interface_energy_J_per_m2": 0.68, "rough_electron_barriers_at_the_semiconductors_upper_and_lower_faces_from_the_field_in_its_middle_eV": [0.56, 0.79], "k_mesh": [4, 4, 1], "largest_force_eV_per_angstrom": 0.066, "relaxation_settled": true, "thickest_mixed_layer_angstrom": 0.1, "contact_atoms": 43, "contact_atoms_over_3.6_angstrom_from_the_semiconductors": 31, "structure_from_the_learned_potential": {"lattice_angstrom": [[4.324, 6.115, 0.0], [-4.324, 6.115, 0.0], [-2.158, -3.027, 40.857]], "species": ["Al", "Al", "Al", "Al", "Au", "Au", "Au", "Au", "Al", "Al", "Al", "Al", "Zn", "Zn", "Te", "Te", "Te", "Te", "Zn", "Zn", "Te", "Te", "Zn", "Zn", "Te", "Te", "Zn", "Zn", "Te", "Te", "Zn", "Zn", "Te", "Te", "Zn", "Zn", "Te", "Te", "Zn", "Zn", "Te", "Te", "Zn", "Zn", "Te", "Te", "Zn", "Zn", "Zn", "Zn", "Te", "Te", "Zn", "Zn", "Te", "Te", "Te", "Te", "Al", "Zn", "Al", "Al", "Au", "Au", "Al", "Al", "Au", "Au", "Al", "Al", "Al", "Al", "Al", "Al", "Al", "Al", "Au", "Au", "Al", "Al", "Al", "Al", "Au", "Au", "Al", "Al", "Al", "Al", "Au", "Au"], "cartesian_positions_angstrom": [[0.0, 6.047, -16.258], [0.0, 12.162, -16.255], [-0.0, 9.011, -16.169], [0.0, 2.898, -16.173], [2.163, 7.513, -16.153], [-2.161, 7.513, -16.153], [0.001, 10.621, -14.166], [0.001, 4.507, -14.168], [2.162, 5.855, -14.19], [-2.162, 5.855, -14.19], [2.164, 9.157, -14.154], [-2.161, 9.157, -14.154], [-0.001, 12.086, -12.058], [-0.001, 5.97, -12.059], [2.158, 7.666, -11.866], [-2.165, 7.666, -11.866], [0.001, 10.727, -9.763], [0.001, 4.612, -9.764], [-2.16, 3.118, -9.636], [2.164, 3.118, -9.636], [-2.162, 7.629, -7.57], [2.162, 7.629, -7.57], [0.001, 12.218, -7.554], [0.001, 6.103, -7.554], [0.0, 10.701, -5.405], [0.0, 4.586, -5.405], [2.162, 3.057, -5.405], [-2.162, 3.057, -5.405], [-2.162, 7.643, -3.243], [2.162, 7.643, -3.243], [-4.324, 6.115, -3.243], [0.0, 6.115, -3.243], [0.0, 10.701, -1.081], [0.0, 4.586, -1.081], [-2.162, 9.172, -1.081], [-2.162, 3.057, -1.081], [-2.162, 7.643, 1.081], [2.162, 7.643, 1.081], [-4.324, 6.115, 1.081], [0.0, 6.115, 1.081], [0.0, 10.701, 3.243], [0.0, 4.586, 3.243], [-2.162, 9.172, 3.243], [-2.162, 3.057, 3.243], [-2.162, 7.643, 5.405], [2.162, 7.643, 5.405], [-4.324, 6.115, 5.405], [0.0, 6.115, 5.405], [2.164, 9.18, 7.531], [-2.16, 9.149, 7.55], [-0.007, 10.683, 7.575], [0.008, 4.569, 7.575], [-4.284, 6.13, 9.672], [-0.033, 6.129, 9.673], [2.164, 7.634, 9.736], [-2.16, 7.663, 9.761], [0.011, 10.666, 11.888], [-0.015, 4.551, 11.888], [2.16, 8.952, 12.086], [-2.164, 8.908, 12.119], [-4.31, 6.096, 14.203], [-0.006, 6.096, 14.202], [2.167, 7.591, 14.156], [-2.156, 7.553, 14.259], [-0.021, 8.903, 14.349], [0.03, 2.788, 14.352], [-0.004, 10.613, 16.232], [0.012, 4.499, 16.232], [2.167, 6.011, 16.22], [-2.158, 5.978, 16.27], [2.165, 9.12, 16.317], [-2.158, 9.12, 16.351], [0.004, 9.048, 18.365], [0.005, 2.934, 18.365], [0.008, 6.029, 18.366], [0.002, 12.143, 18.365], [2.168, 7.531, 18.365], [-2.156, 7.524, 18.388], [-2.157, 5.97, 20.474], [2.166, 5.978, 20.461], [2.167, 9.086, 20.466], [-2.157, 9.088, 20.475], [0.007, 4.475, 20.467], [0.005, 10.59, 20.467], [0.005, 9.044, 22.565], [0.005, 2.929, 22.565], [0.006, 6.025, 22.569], [0.005, 12.14, 22.569], [2.169, 7.526, 22.563], [-2.155, 7.525, 22.57]]}, "structure_relaxed_in_r2scan": {"lattice_angstrom": [[4.324, 6.115, 0.0], [-4.324, 6.115, 0.0], [-2.154, -2.948, 40.812]], "species": ["Al", "Al", "Al", "Al", "Au", "Au", "Au", "Au", "Al", "Al", "Al", "Al", "Zn", "Zn", "Te", "Te", "Te", "Te", "Zn", "Zn", "Te", "Te", "Zn", "Zn", "Te", "Te", "Zn", "Zn", "Te", "Te", "Zn", "Zn", "Te", "Te", "Zn", "Zn", "Te", "Te", "Zn", "Zn", "Te", "Te", "Zn", "Zn", "Te", "Te", "Zn", "Zn", "Zn", "Zn", "Te", "Te", "Zn", "Zn", "Te", "Te", "Te", "Te", "Al", "Zn", "Al", "Al", "Au", "Au", "Al", "Al", "Au", "Au", "Al", "Al", "Al", "Al", "Al", "Al", "Al", "Al", "Au", "Au", "Al", "Al", "Al", "Al", "Au", "Au", "Al", "Al", "Al", "Al", "Au", "Au"], "cartesian_positions_angstrom": [[0.001, 6.02, -16.302], [0.001, 12.134, -16.302], [0.001, 8.924, -16.126], [0.001, 2.811, -16.128], [2.163, 7.435, -16.136], [-2.161, 7.435, -16.136], [0.001, 10.586, -14.179], [0.001, 4.47, -14.177], [2.162, 5.814, -14.157], [-2.161, 5.814, -14.157], [2.162, 9.104, -14.171], [-2.16, 9.104, -14.172], [0.0, 12.116, -12.117], [0.0, 6.005, -12.118], [2.163, 7.719, -11.828], [-2.163, 7.719, -11.828], [0.001, 10.771, -9.768], [0.001, 4.657, -9.769], [-2.161, 3.153, -9.639], [2.162, 3.153, -9.639], [-2.162, 7.655, -7.552], [2.162, 7.655, -7.552], [0.0, 12.234, -7.575], [0.0, 6.119, -7.575], [0.0, 10.701, -5.405], [0.0, 4.586, -5.405], [2.162, 3.057, -5.405], [-2.162, 3.057, -5.405], [-2.162, 7.643, -3.243], [2.162, 7.643, -3.243], [-4.324, 6.115, -3.243], [0.0, 6.115, -3.243], [0.0, 10.701, -1.081], [0.0, 4.586, -1.081], [-2.162, 9.172, -1.081], [-2.162, 3.057, -1.081], [-2.162, 7.643, 1.081], [2.162, 7.643, 1.081], [-4.324, 6.115, 1.081], [0.0, 6.115, 1.081], [0.0, 10.701, 3.243], [0.0, 4.586, 3.243], [-2.162, 9.172, 3.243], [-2.162, 3.057, 3.243], [-2.162, 7.643, 5.405], [2.162, 7.643, 5.405], [-4.324, 6.115, 5.405], [0.0, 6.115, 5.405], [2.164, 9.186, 7.552], [-2.16, 9.16, 7.571], [-0.003, 10.703, 7.554], [0.007, 4.589, 7.554], [-4.28, 6.149, 9.676], [-0.035, 6.149, 9.676], [2.166, 7.658, 9.73], [-2.158, 7.693, 9.759], [0.021, 10.703, 11.847], [-0.014, 4.589, 11.847], [2.166, 8.974, 12.114], [-2.159, 8.924, 12.172], [-4.32, 6.068, 14.212], [0.012, 6.068, 14.213], [2.169, 7.592, 14.191], [-2.154, 7.527, 14.288], [-0.027, 8.876, 14.385], [0.042, 2.762, 14.385], [-0.003, 10.591, 16.25], [0.019, 4.476, 16.25], [2.17, 5.988, 16.229], [-2.154, 5.947, 16.276], [2.17, 9.129, 16.355], [-2.154, 9.132, 16.392], [0.01, 9.02, 18.368], [0.006, 2.905, 18.367], [0.014, 6.017, 18.389], [0.003, 12.132, 18.389], [2.17, 7.518, 18.391], [-2.153, 7.508, 18.413], [-2.153, 5.913, 20.464], [2.171, 5.927, 20.456], [2.171, 9.118, 20.466], [-2.153, 9.122, 20.472], [0.01, 4.456, 20.456], [0.008, 10.57, 20.456], [0.01, 9.032, 22.546], [0.007, 2.918, 22.546], [0.011, 6.015, 22.531], [0.007, 12.13, 22.531], [2.171, 7.509, 22.539], [-2.153, 7.507, 22.54]]}}, {"contact_face": "(110)", "contact_strains_percent": [1.7, 1.7], "area_angstrom2": 79.3, "formula": "Al44Au21Te36Zn34", "electron_barrier_eV": 0.87, "hole_barrier_eV": 1.09, "interface_energy_J_per_m2": 0.98, "k_mesh": [4, 4, 1], "largest_force_eV_per_angstrom": 0.04, "relaxation_settled": true, "thickest_mixed_layer_angstrom": 0.1, "contact_atoms": 65, "contact_atoms_over_3.6_angstrom_from_the_semiconductors": 47, "structure_from_the_learned_potential": {"lattice_angstrom": [[4.324, 6.115, 0.0], [-8.647, 6.115, 0.0], [-5.026, -1.034, 41.111]], "species": ["Al", "Au", "Al", "Al", "Al", "Al", "Al", "Au", "Au", "Au", "Al", "Al", "Al", "Au", "Au", "Al", "Al", "Al", "Al", "Zn", "Zn", "Te", "Te", "Te", "Te", "Te", "Zn", "Te", "Zn", "Zn", "Zn", "Te", "Te", "Zn", "Te", "Zn", "Te", "Te", "Te", "Zn", "Zn", "Zn", "Te", "Te", "Te", "Zn", "Zn", "Zn", "Te", "Te", "Te", "Zn", "Zn", "Zn", "Te", "Te", "Te", "Zn", "Zn", "Zn", "Te", "Te", "Te", "Zn", "Zn", "Zn", "Te", "Te", "Te", "Zn", "Zn", "Zn", "Zn", "Te", "Zn", "Te", "Te", "Zn", "Zn", "Zn", "Te", "Zn", "Te", "Te", "Te", "Te", "Te", "Zn", "Zn", "Al", "Al", "Al", "Al", "Au", "Au", "Al", "Al", "Al", "Au", "Au", "Au", "Al", "Al", "Al", "Al", "Al", "Au", "Al", "Al", "Al", "Al", "Al", "Al", "Al", "Au", "Au", "Au", "Al", "Al", "Al", "Al", "Al", "Al", "Au", "Au", "Au", "Al", "Al", "Al", "Al", "Al", "Al", "Au", "Au", "Au"], "cartesian_positions_angstrom": [[-4.788, 6.046, -16.442], [0.372, 5.554, -16.468], [-1.704, 7.125, -16.41], [-3.233, 11.2, -16.395], [2.52, 4.063, -16.389], [1.057, 8.092, -16.336], [-0.342, 3.054, -16.339], [-6.838, 7.639, -16.352], [-1.085, 9.65, -16.211], [-3.263, 6.572, -14.495], [0.27, 0.961, -14.418], [-5.298, 8.25, -14.391], [-1.044, 5.024, -14.353], [-4.682, 10.726, -14.286], [-1.816, 2.514, -14.274], [1.743, 5.991, -14.323], [-3.897, 4.09, -14.192], [-2.614, 9.201, -14.17], [-4.315, 5.922, -12.156], [0.024, 5.97, -12.156], [-4.514, 11.83, -11.998], [-6.532, 7.52, -11.973], [-2.114, 7.716, -11.811], [2.16, 7.608, -11.692], [0.016, 4.598, -9.824], [-4.321, 4.65, -9.742], [-6.514, 9.135, -9.75], [-4.342, 10.631, -9.68], [-2.149, 3.13, -9.636], [-2.148, 9.204, -9.62], [0.028, 6.07, -7.583], [-6.511, 7.632, -7.592], [2.151, 7.645, -7.557], [4.3, 6.11, -7.543], [-2.127, 7.617, -7.549], [-4.326, 6.151, -7.529], [-4.324, 4.586, -5.405], [-4.324, 10.701, -5.405], [0.0, 4.586, -5.405], [-2.162, 9.172, -5.405], [2.162, 3.057, -5.405], [-2.162, 3.057, -5.405], [-2.162, 7.643, -3.243], [-6.486, 7.643, -3.243], [-2.162, 1.529, -3.243], [-4.324, 6.115, -3.243], [0.0, 0.0, -3.243], [0.0, 6.115, -3.243], [-4.324, 4.586, -1.081], [-4.324, 10.701, -1.081], [0.0, 4.586, -1.081], [-2.162, 9.172, -1.081], [2.162, 3.057, -1.081], [-2.162, 3.057, -1.081], [-2.162, 7.643, 1.081], [-6.486, 7.643, 1.081], [-2.162, 1.529, 1.081], [-4.324, 6.115, 1.081], [0.0, 0.0, 1.081], [0.0, 6.115, 1.081], [-4.324, 4.586, 3.243], [-4.324, 10.701, 3.243], [0.0, 4.586, 3.243], [-2.162, 9.172, 3.243], [2.162, 3.057, 3.243], [-2.162, 3.057, 3.243], [-2.162, 7.643, 5.405], [-6.486, 7.643, 5.405], [-2.162, 1.529, 5.405], [-4.324, 6.115, 5.405], [0.0, 0.0, 5.405], [0.0, 6.115, 5.405], [-2.16, 3.092, 7.531], [0.038, 4.559, 7.547], [-2.181, 9.165, 7.545], [-4.331, 10.699, 7.554], [-4.346, 4.571, 7.59], [-6.455, 9.126, 7.585], [0.025, 6.14, 9.624], [0.021, 0.069, 9.633], [-2.171, 7.565, 9.675], [-4.344, 6.071, 9.75], [-2.15, 1.585, 9.739], [-6.46, 7.649, 9.821], [-4.314, 10.657, 11.689], [0.06, 4.642, 11.807], [-4.36, 4.451, 11.97], [-2.356, 8.758, 11.992], [-6.445, 9.016, 12.155], [-2.146, 2.85, 12.154], [-0.429, 6.137, 14.161], [2.603, 7.134, 14.185], [-4.724, 9.034, 14.323], [-2.499, 7.659, 14.278], [-3.966, 11.67, 14.276], [1.135, 1.951, 14.35], [-3.111, 5.184, 14.374], [-1.872, 10.124, 14.391], [-1.082, 3.506, 14.488], [1.098, 6.578, 16.213], [-4.658, 4.567, 16.329], [-6.817, 6.092, 16.337], [3.239, 5.018, 16.339], [-3.944, 7.105, 16.376], [-1.05, 8.128, 16.381], [0.482, 4.051, 16.398], [-6.094, 8.591, 16.47], [-2.606, 2.974, 16.427], [2.55, 7.082, 18.408], [-3.196, 5.078, 18.452], [-4.617, 9.133, 18.515], [-0.341, 6.069, 18.409], [-1.807, 10.145, 18.439], [1.057, 1.977, 18.52], [-2.477, 7.596, 18.487], [-3.954, 11.674, 18.43], [-1.062, 3.524, 18.429], [-1.029, 8.121, 20.577], [-6.813, 6.077, 20.548], [0.419, 4.046, 20.528], [-3.963, 7.082, 20.574], [3.237, 5.041, 20.552], [-2.531, 3.007, 20.527], [-6.099, 8.612, 20.609], [1.103, 6.582, 20.52], [-4.666, 4.547, 20.53], [-4.653, 9.119, 22.706], [2.559, 7.113, 22.622], [-3.169, 5.062, 22.603], [1.094, 1.989, 22.701], [-0.352, 6.069, 22.637], [-1.835, 10.134, 22.598], [-1.038, 3.519, 22.615], [-2.505, 7.599, 22.692], [-3.953, 11.678, 22.666]]}, "structure_relaxed_in_r2scan": {"lattice_angstrom": [[4.324, 6.115, 0.0], [-8.647, 6.115, 0.0], [-4.991, -1.018, 41.112]], "species": ["Al", "Au", "Al", "Al", "Al", "Al", "Al", "Au", "Au", "Au", "Al", "Al", "Al", "Au", "Au", "Al", "Al", "Al", "Al", "Zn", "Zn", "Te", "Te", "Te", "Te", "Te", "Zn", "Te", "Zn", "Zn", "Zn", "Te", "Te", "Zn", "Te", "Zn", "Te", "Te", "Te", "Zn", "Zn", "Zn", "Te", "Te", "Te", "Zn", "Zn", "Zn", "Te", "Te", "Te", "Zn", "Zn", "Zn", "Te", "Te", "Te", "Zn", "Zn", "Zn", "Te", "Te", "Te", "Zn", "Zn", "Zn", "Te", "Te", "Te", "Zn", "Zn", "Zn", "Zn", "Te", "Zn", "Te", "Te", "Zn", "Zn", "Zn", "Te", "Zn", "Te", "Te", "Te", "Te", "Te", "Zn", "Zn", "Al", "Al", "Al", "Al", "Au", "Au", "Al", "Al", "Al", "Au", "Au", "Au", "Al", "Al", "Al", "Al", "Al", "Au", "Al", "Al", "Al", "Al", "Al", "Al", "Al", "Au", "Au", "Au", "Al", "Al", "Al", "Al", "Al", "Al", "Au", "Au", "Au", "Al", "Al", "Al", "Al", "Al", "Al", "Au", "Au", "Au"], "cartesian_positions_angstrom": [[-4.799, 6.063, -16.455], [0.339, 5.55, -16.463], [-1.739, 7.082, -16.419], [-3.252, 11.194, -16.409], [2.498, 4.051, -16.384], [1.054, 8.079, -16.337], [-0.355, 3.045, -16.344], [-6.848, 7.629, -16.379], [-1.102, 9.636, -16.228], [-3.289, 6.564, -14.471], [0.233, 0.947, -14.457], [-5.333, 8.248, -14.385], [-1.05, 5.015, -14.325], [-4.717, 10.724, -14.301], [-1.813, 2.512, -14.284], [1.725, 5.992, -14.34], [-3.905, 4.07, -14.218], [-2.649, 9.207, -14.187], [-4.308, 5.944, -12.127], [0.08, 5.969, -12.177], [-4.488, 11.839, -12.021], [-6.496, 7.541, -11.942], [-2.103, 7.691, -11.812], [2.199, 7.608, -11.672], [0.028, 4.609, -9.812], [-4.31, 4.638, -9.73], [-6.499, 9.15, -9.754], [-4.328, 10.652, -9.679], [-2.13, 3.133, -9.643], [-2.152, 9.202, -9.638], [0.032, 6.072, -7.606], [-6.503, 7.642, -7.573], [2.158, 7.65, -7.543], [4.309, 6.118, -7.561], [-2.126, 7.623, -7.539], [-4.326, 6.157, -7.544], [-4.324, 4.586, -5.405], [-4.324, 10.701, -5.405], [0.0, 4.586, -5.405], [-2.162, 9.172, -5.405], [2.162, 3.057, -5.405], [-2.162, 3.057, -5.405], [-2.162, 7.643, -3.243], [-6.486, 7.643, -3.243], [-2.162, 1.529, -3.243], [-4.324, 6.115, -3.243], [0.0, 0.0, -3.243], [0.0, 6.115, -3.243], [-4.324, 4.586, -1.081], [-4.324, 10.701, -1.081], [0.0, 4.586, -1.081], [-2.162, 9.172, -1.081], [2.162, 3.057, -1.081], [-2.162, 3.057, -1.081], [-2.162, 7.643, 1.081], [-6.486, 7.643, 1.081], [-2.162, 1.529, 1.081], [-4.324, 6.115, 1.081], [0.0, 0.0, 1.081], [0.0, 6.115, 1.081], [-4.324, 4.586, 3.243], [-4.324, 10.701, 3.243], [0.0, 4.586, 3.243], [-2.162, 9.172, 3.243], [2.162, 3.057, 3.243], [-2.162, 3.057, 3.243], [-2.162, 7.643, 5.405], [-6.486, 7.643, 5.405], [-2.162, 1.529, 5.405], [-4.324, 6.115, 5.405], [0.0, 0.0, 5.405], [0.0, 6.115, 5.405], [-2.163, 3.098, 7.545], [0.037, 4.564, 7.537], [-2.182, 9.174, 7.559], [-4.331, 10.703, 7.538], [-4.344, 4.578, 7.573], [-6.455, 9.124, 7.607], [0.015, 6.143, 9.634], [0.024, 0.063, 9.641], [-2.171, 7.576, 9.663], [-4.343, 6.075, 9.76], [-2.146, 1.581, 9.729], [-6.462, 7.652, 9.807], [-4.289, 10.644, 11.667], [0.051, 4.632, 11.8], [-4.348, 4.452, 11.951], [-2.368, 8.729, 12.008], [-6.426, 9.011, 12.172], [-2.142, 2.865, 12.142], [-0.462, 6.147, 14.183], [2.607, 7.129, 14.202], [-4.728, 9.034, 14.32], [-2.535, 7.658, 14.3], [-3.961, 11.667, 14.276], [1.125, 1.946, 14.32], [-3.143, 5.187, 14.37], [-1.902, 10.11, 14.444], [-1.088, 3.513, 14.477], [1.095, 6.577, 16.224], [-4.656, 4.565, 16.364], [-6.811, 6.098, 16.322], [3.249, 5.02, 16.346], [-3.962, 7.099, 16.388], [-1.053, 8.13, 16.386], [0.468, 4.026, 16.419], [-6.115, 8.597, 16.451], [-2.608, 2.993, 16.438], [2.564, 7.071, 18.419], [-3.186, 5.086, 18.473], [-4.644, 9.146, 18.484], [-0.35, 6.067, 18.415], [-1.808, 10.153, 18.456], [1.069, 1.99, 18.539], [-2.493, 7.605, 18.487], [-3.938, 11.691, 18.417], [-1.07, 3.521, 18.449], [-1.01, 8.126, 20.56], [-6.811, 6.089, 20.538], [0.424, 4.053, 20.538], [-3.978, 7.083, 20.58], [3.248, 5.055, 20.538], [-2.523, 3.002, 20.549], [-6.085, 8.629, 20.605], [1.098, 6.578, 20.514], [-4.66, 4.548, 20.535], [-4.63, 9.121, 22.692], [2.56, 7.124, 22.598], [-3.174, 5.061, 22.616], [1.104, 1.999, 22.688], [-0.337, 6.069, 22.638], [-1.826, 10.146, 22.602], [-1.037, 3.525, 22.624], [-2.487, 7.609, 22.676], [-3.943, 11.69, 22.646]]}}], "notes_on_the_results": {"notes": ["the search could add or remove atoms at the chemical potentials given, as if from a reservoir, and the interface energy includes what that gained; had the two crystals been their only source, with pure elements left over, the same cells would give 1.00 J/m², or less if those elements reacted in turn", "the calculated gap is 0.2 to 0.4 eV narrower than the measured one"]}, "run_times": ["structure search with the learned potential PET-MAD, 2 runs (90 to 135 atoms): 456 to 781 s each on 16 vCPUs (AMD EPYC).", "r²SCAN relaxation in our DFT code, 2 runs (90 to 135 atoms): 48 to 119 s each on 16 vCPUs (AMD EPYC).", "r²SCAN single point in our DFT code (90 atoms): 192 s on 16 vCPUs (AMD EPYC).", "r²SCAN single point in our DFT code (135 atoms): 269 s on 16 vCPUs (Intel Xeon)."]}